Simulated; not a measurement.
{"formula": "MgZnMoO4", "space_group": "Imma", "property": "magnetic ordering temperature, exchange couplings and magnons", "method": {"name": "r²SCAN linear response, with a classical Monte Carlo", "program": "The DFT code and UppASD 6.0.2"}, "notes": ["These values belong to the calculated collinear order, which may well not be the real one, and another order would have others.", "The spins are turned slightly, with all the electrons free to relax, and the energy is mapped on E = −Σ J e·e over pairs of unit vectors, so a positive J favours parallel spins.", "The response leaves out the U with which the crystal was relaxed.", "The model leaves out anisotropy, which can hold a collinear order against a small gain.", "The Curie–Weiss temperature is much rougher than an ordering temperature, and can have the wrong sign where couplings compete.", "A coupling's neighbours are the number of such pairs that an atom of its first site has, on average.", "With the same couplings, quantum spins S would have mean-field and Curie–Weiss temperatures (S + 1)/S times as large as these classical ones.", "The remaining notes are on the crystal's structure and ground state.", "The gap in r²SCAN+U may be too narrow, but a U on Mo or W can also open a gap in a crystal that is really a metal.", "r²SCAN+U can choose the wrong magnetic order, or give one to a crystal that really has none."], "caution": "Some of these results are doubtful; see the notes after them.", "values": {"neel_temperature_K": null, "mean_field_temperature_K": 626, "curie_weiss_temperature_K": -488, "model_keeps_the_order": false, "magnon_bandwidth_meV": null, "mean_spins_with_what_they_induce_μB": {"Mo": 1.68}, "chief_couplings": [{"pair": "Mo–Mo", "distance_Å": 3.0, "neighbours": 2, "spins": "opposed", "J_meV": -68.1}, {"pair": "Mo–Mo", "distance_Å": 5.26, "neighbours": 4, "spins": "opposed", "J_meV": -1.4}, {"pair": "Mo–Mo", "distance_Å": 5.99, "neighbours": 2, "spins": "parallel", "J_meV": 8.4}, {"pair": "Mo–Mo", "distance_Å": 6.06, "neighbours": 2, "spins": "parallel", "J_meV": -0.8}, {"pair": "Mo–Mo", "distance_Å": 6.06, "neighbours": 4, "spins": "parallel", "J_meV": 0.5}, {"pair": "Mo–Mo", "distance_Å": 6.06, "neighbours": 4, "spins": "parallel", "J_meV": 0.2}]}, "structure": {"cell": {"a": 6.059, "b": 5.993, "c": 8.604}, "sites": [["Mg", "4c", 0.25, 0.25, 0.25], ["Zn", "4e", 0, 0.25, 0.6335], ["Mo", "4a", 0, 0, 0], ["O", "8h", 0, 0.0143, 0.2307], ["O", "8i", 0.2393, 0.25, 0.0073]], "relaxed_in": "r²SCAN+U (U = 2.7 eV on Mo)", "starting_structure": "a calculated one from the Alexandria database"}, "ground_state": {"method": "r²SCAN+U", "program": "dft", "energy_above_hull_meV_per_atom": 17, "magnetic_order": "antiferromagnetic"}, "notes_on_the_results": {"notes": ["In this calculation it is an insulator, with a gap of 0.19 eV. That is judged on a k-mesh, between whose points so narrow a gap may close.", "All of one atom's couplings add up to: Mo +161 meV. In such a sum each counts as positive where it favours this order. The model fades them out between 7 and 14 Å, and each sum is of the faded ones, though the chief couplings are given whole. In the model, parallel spins lie 144 meV per spin above this order, with the structure held.", "Cooled in UppASD, the model ends in a spiral or canted state, 0.21 meV per spin below this order. That gain is 0.3% of the cooled state's energy. In that state the Mo–Mo pairs at 5.26 Å that are opposed in this order have a mean cosine of −0.71, and the Mo–Mo pairs at 6.06 Å that are parallel in this order have a mean cosine of +0.57.", "In a classical Monte Carlo (UppASD) the cooled state orders at 159 K, against 626 K in mean field. Since that state isn't the collinear order that was calculated, only the mean-field figure, which is nearly the same for both, is given as a value. Its couplings of over a twentieth of the strongest join the spins only into chains. The Monte Carlo's figure then rests on what little holds the order together, and on the shape of the sample that was simulated, so it isn't given as a value. Whether and where the real crystal orders would also depend on quantum fluctuations and on the anisotropy, which is left out.", "The response is on a k-mesh of 216 points, with a smearing of 0.05 eV. The DFT code warned that this smearing is too wide for a gap on that mesh, so the couplings may be far from those at 0 K.", "The remaining notes are on the crystal's structure and ground state.", "A U works against bonds between atoms of Mo or W, and favours moments in their place: in our tests with r²SCAN, it removed the pairs of MoO₂'s measured structure, and took the real La₂Mo₂O₇ from 9 to 67 meV per atom above the hull. Here such atoms have moments and lie near enough to bond, so those moments, the structure and any gap may be false, and the crystal may seem more stable than it is."]}, "run_times": {"this_property": ["r²SCAN single point (14 atoms, 5×5×5 k-mesh, spin-polarised, light settings): 25 s on 4 vCPUs (AMD EPYC).", "r²SCAN single point with exchange couplings (14 atoms, 6×6×6 k-mesh, spin-polarised): 3.5 min on 16 vCPUs (Intel Xeon).", "UppASD, classical Heisenberg Monte Carlo temperature scan with the model's ground state (2 spins and 154 couplings per cell, supercells of some thousands of spins): 2.0 min on 2 vCPUs (AMD EPYC).", "Together these used 62 vCPU-minutes."]}}